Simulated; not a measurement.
{"formula": "CrSb2", "space_group": "Pnnm", "property": "a calculation that gave no result", "of": {"calculation": "a core-hole calculation", "settings": {"element": "Sb"}}, "method": {"name": "a core-hole calculation in r²SCAN, for the crystal as relaxed in r²SCAN", "program": "VASP 6.6.1"}, "notes": ["The remaining notes are on the crystal's structure and ground state.", "r²SCAN puts the magnetic metals Cr, Fe and Co too low in energy beside many of their compounds, so one that has been made can seem unstable, most of all where that element is among its competing phases.", "r²SCAN can give a metal moments that are too large, or that the real one lacks, and can choose the wrong order.", "r²SCAN's large moments on Cr made several metals' volumes over 5% too large in our tests."], "caution": "The crystal's structure or ground state is in some doubt; see the notes after the results.", "structure": {"cell": {"a": 6.086, "b": 6.952, "c": 3.323}, "sites": [["Cr", "2a", 0, 0, 0], ["Sb", "4g", 0.1766, 0.3649, 0]], "relaxed_in": "r²SCAN", "starting_structure": "a measured one from the Crystallography Open Database"}, "ground_state": {"method": "r²SCAN", "program": "our DFT code", "energy_above_hull_meV_per_atom": 16, "magnetic_order": "antiferromagnetic"}, "notes_on_the_results": {"notes": ["The electrons did not reach self-consistency.", "The remaining notes are on the crystal's structure and ground state.", "In its magnetic order, a distortion strains the crystal by up to 0.2% and shifts atoms by up to 0.02 Å, which is averaged out in the structure that is given."]}, "run_times": {"this_calculation": ["VASP, r²SCAN ground state with its core levels (12 atoms, 308 k-points, spin-polarised): 31 min on 16 vCPUs (AMD EPYC).", "VASP, r²SCAN ΔSCF core-level binding energy from a ground state and a core-hole run, with its SCF unconverged (48 atoms, 30 k-points, spin-polarised): 1.9 h on 16 vCPUs (AMD EPYC).", "Together these used 38 vCPU-hours."]}}